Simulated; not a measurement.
{"formula": "SnGe3O8", "space_group": "Immm", "property": "point defect", "of": {"defect": "Ge on Sn's site"}, "method": {"name": "DD-RSH-CAM supercell at one k-point, with the atoms relaxed from where r²SCAN left them after a search in PBEsol, and corrected for its size", "program": "VASP 6.6.1, with our DFT code for the band gap and the permittivities, and pydefect 0.10.1 for the correction", "known_error": "This sort of defect wasn't checked systematically, but donors' levels deeper than 0.1 eV were 0.4 eV from measured ones on average, and anion vacancies' 0.2 eV; those tests had no relaxation in the hybrid."}, "notes": ["Charges from +2 to −2 were calculated, in a supercell of 96 atoms whose images lie 10.8 Å apart. There, at one mean-value k-point, away from Γ, VASP relaxed 19 defect structures with PBEsol, and then, with r²SCAN, the best at each charge that the defect held. A relaxation stops, often at its first step in the second functional, once it is predicted to gain under 4 meV more in the first or 8 meV in the second, and that gain is counted. One that runs out of steps may have up to 50 meV left. The size correction (after Kumagai and Oba) uses a static permittivity of 10.8 to 19.6 by axis.", "An electron that might trap itself beside it wasn't sought. This Ge has no valence electron left to give once the defect's charge is 0, so at +2 the further holes are on the host's atoms, some of which may have formed a new bond. Only the nearest neighbours are listed, so longer bonds may be left out.", "The remaining notes are on the crystal's structure and ground state.", "The gap of an oxide of Zn, Cd, In or tetravalent Sn in r²SCAN is often half the real one."], "caution": "Some of these results are doubtful; see the notes after them.", "values": {"host_band_gap_eV": 4.66, "stable_charges": [2, 1, 0], "transition_levels": [{"charges": "+2/+1", "above_valence_band_eV": 0.7, "below_conduction_band_eV": 3.96}, {"charges": "+1/0", "above_valence_band_eV": 1.04, "below_conduction_band_eV": 3.62}], "capture_of_a_carrier": {"charge_before": 1, "captures": "electron", "zero_phonon_line_eV": 3.62, "relaxation_energy_eV": 1.5, "mean_phonon_energy_meV": 61, "huang_rhys_factor": 24.5, "classical_barrier_to_nonradiative_capture_eV": 0.75, "emission_peak_if_radiative_eV": 2.12, "emission_width_at_300_K_eV": 0.78}}, "structure": {"cell": {"a": 5.914, "b": 6.322, "c": 6.424}, "sites": [["Sn", "2a", 0, 0, 0], ["Ge", "2b", 0, 0.5, 0.5], ["Ge", "4f", 0.2527, 0.5, 0], ["O", "4i", 0, 0, 0.3144], ["O", "4j", 0.5, 0, 0.3107], ["O", "8n", 0.2667, 0.1998, 0]], "relaxed_in": "r²SCAN", "starting_structure": "an ordered model of a disordered alloy, made by putting other elements into a structure from the Materials Project or the Crystallography Open Database and relaxing it with the learned potential PET-OMat"}, "ground_state": {"method": "r²SCAN", "program": "our DFT code", "energy_above_hull_meV_per_atom": 42, "magnetic_order": "none"}, "notes_on_the_results": {"notes": ["VASP then relaxed the perfect cell and three of the defect's structures in DD-RSH-CAM, on the same lattice. The perfect cell's atoms moved by up to 0.01 Å, which gained 0.10 eV, and the defect's structures were given the same moves beforehand. The valence-band top is the perfect cell's highest level, moved by r²SCAN's step from its k-point to the true top. The gap of 4.66 eV is DD-RSH-CAM's by our DFT code on r²SCAN's structure, plus the 0.06 eV by which relaxing widened it at the cell's k-point. These values leave out spin–orbit coupling, which hardly changes the ground state's gap. DD-RSH-CAM's share of exact exchange falls from 100% at short range to 24% at long range, which is the inverse of the crystal's electronic permittivity, and is half way between at 0.3 Å.", "With r²SCAN, VASP also ran the states that are stable or nearly so in a larger supercell, of 252 atoms whose images lie 14.1 Å apart, but at a charge of +1, a carrier that was held in the first cell didn't stay localised there. So they all keep the first cell's energies, of which that state's is less sure than usual.", "As the Fermi level rises through the gap, the defect's charge goes from +2 to +1, then 0. (+2/+1) lies 0.70 eV above the valence-band top and 3.96 eV below the conduction-band bottom. (+1/0) lies 1.04 eV above the valence-band top and 3.62 eV below the conduction-band bottom. No negative state was found to be stable in the gap.", "Counting from the valence-band top, the study from r²SCAN's energies, in HSE06's gap of 3.3 eV, has (+1/0) at 0.14 eV. That puts (+1/0) 3.13 eV below HSE06's conduction-band bottom. That study's energy at a charge of +1 isn't plain r²SCAN's, whose self-interaction tends to spread a carrier. The trapped hole's energy is taken from its orbital, as calculated in the same structure without that carrier. Not all of that study's levels are settled.", "At a charge of 0, it has 6 O at 1.89 to 1.92 Å, where Sn had 6 O at 2.02 Å. At a charge of +1, with one unpaired electron and 82% of the atoms' spin on one O, it has 6 O at 1.82 to 2.03 Å, where Sn had 6 O at 2.02 Å. At a charge of +2, it has 6 O at 1.77 to 2.04 Å, where Sn had 6 O at 2.02 Å, and lies 0.3 Å off the site, and one O atom has moved 1.0 Å off its site.", "The defect's own relaxation in DD-RSH-CAM gained 0.15 eV at +2, 0.37 eV at +1 and 0.01 eV at 0.", "At a charge of +1 the defect can capture an electron from the conduction-band bottom, which frees 3.62 eV. The atoms then move, by 2.4 amu^½ Å in mass-weighted distance, and give 1.50 eV to phonons, so the emission peaks at 2.12 eV. Of that relaxation, 0.35 eV is the correction for the cell's size, mostly for the ions' polarisation beyond it. The motion and its forces are only those within the cell. By the forces that set off that motion, the phonons' mean energy is 61 meV, and so the Huang–Rhys factor is 24. That makes the band 0.71 eV wide at half its height in the cold, and 0.78 eV at 300 K. The two states' parabolas cross 0.75 eV up, which is the classical barrier to capture without light. Any error in DD-RSH-CAM's gap passes into these energies. Stiff modes rule the phonons' mean energy, so the Huang–Rhys factor is a lower bound. This hybrid's light wasn't checked against measurement.", "In the study in r²SCAN, the last hole at a charge of +2 and +1 is bound hardly more deeply, if at all, than one that traps itself in the perfect crystal, which gains 0.21 eV with its self-interaction avoided. So it may belong or pass to the host, and those charges may not be stable. In our tests on nine oxides of Zn, Cd or main-group metals, DD-RSH-CAM's gap was always wider than the measured one, by 0.7 eV on average. So this gap may be too wide, and levels may lie nearer one edge or both than is given."]}, "run_times": {"this_property": ["Our DFT code, r²SCAN DFPT permittivity and Born charges with their ground state (12 atoms, 5×5×5 k-mesh, further k-points of its own for the field's response): 19 s on 16 vCPUs (AMD EPYC).", "Our DFT code, RPA@r²SCAN dielectric matrix at one q-point with its ground state (12 atoms, 4 k-points, 1,078 empty bands, 150 eV screening cutoff): 12 s on 16 vCPUs (AMD EPYC).", "Our DFT code, DD-RSH-CAM single point (12 atoms, 108 k-points): 33 s on 16 vCPUs (AMD EPYC).", "Our DFT code, r²SCAN single point (12 atoms, 72 k-points): 5 s on 4 vCPUs (Intel Xeon 6975P-C).", "Our DFT code, HSE06 single point (12 atoms, 108 k-points): 17 s on 16 vCPUs (AMD EPYC).", "Our DFT code, r²SCAN single point with band energies (12 atoms, 192 k-points, bands at 4 k-points): 6 s on 4 vCPUs (AMD EPYC 9R45).", "Our DFT code, r²SCAN DFPT Γ-point phonons, permittivity and Born charges with their ground state (12 atoms, 5×5×5 k-mesh, further k-points of its own for the field's response): 95 s on 4 vCPUs (Intel Xeon 6975P-C).", "pydefect, finite-size charge corrections, 26 runs: 2 to 9 s each on 4 vCPUs (AMD EPYC), summing to 80 s.", "Its runs, timed or not, include those on the perfect crystal, and the semilocal search for the defect's structures."]}}